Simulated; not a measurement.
{"formula": "Ag4GeO4", "space_group": "P-1", "property": "band gap under pressure", "method": {"name": "r²SCAN, from cells of slightly less and more volume with the shape and atoms relaxed, at 0 K", "program": "dft", "known_error": "In our tests of r²SCAN on nine mostly stiff crystals without moments, the gap's dE/d ln V was on average 1.0 eV from the measured one and its dE/dP 7 meV per GPa, though a soft crystal's error per GPa can be many times that."}, "notes": ["The remaining notes are on the crystal's structure and ground state.", "A real form can lie above another if it is made at high pressure or temperature. DFT can also misrank two forms, as r²SCAN puts rutile above anatase, and hcp Co above bcc.", "r²SCAN puts Cu's and Ag's filled d levels too high, so such a compound's gap is typically 0.8 to 1.5 eV too narrow, and can close."], "caution": "Some of these results are doubtful; see the notes after them.", "values": {"gap_slope_with_pressure_meV_per_GPa": null, "gap_slope_with_log_volume_eV": null, "least_direct_gap_slope_with_log_volume_eV": null, "hydrostatic_bulk_modulus_GPa": null}, "structure": {"cell": {"a": 6.475, "b": 8.466, "c": 10.089, "alpha": 107.22, "beta": 93.4, "gamma": 95.39}, "sites": [["Ag", "2i", 0.0191, 0.0161, 0.2485], ["Ag", "2i", 0.0509, 0.4227, 0.8603], ["Ag", "2i", 0.0892, 0.3634, 0.3703], ["Ag", "2i", 0.2273, 0.8226, 0.9143], ["Ag", "2i", 0.3229, 0.1823, 0.5268], ["Ag", "2i", 0.4128, 0.6016, 0.6686], ["Ag", "2i", 0.4436, 0.6525, 0.1618], ["Ag", "2i", 0.48, 0.9649, 0.7439], ["Ge", "2i", 0.199, 0.7699, 0.4412], ["Ge", "2i", 0.2771, 0.2483, 0.0603], ["O", "2i", 0.0478, 0.347, 0.5786], ["O", "2i", 0.0824, 0.355, 0.1543], ["O", "2i", 0.2214, 0.9519, 0.5868], ["O", "2i", 0.2222, 0.2203, 0.8826], ["O", "2i", 0.2422, 0.8248, 0.2898], ["O", "2i", 0.2802, 0.0578, 0.0984], ["O", "2i", 0.3866, 0.6385, 0.4661], ["O", "2i", 0.4801, 0.6243, 0.8881]], "relaxed_in": "r²SCAN", "starting_structure": "a measured one from the Crystallography Open Database"}, "ground_state": {"method": "r²SCAN", "program": "dft", "energy_above_hull_meV_per_atom": 17, "band_gap_eV": 0.16, "magnetic_order": "none"}, "notes_on_the_results": {"notes": ["Under pressure the cell has a strain that costs next to nothing, so no slope is given.", "Its elastic constants didn't settle whether the structure is mechanically stable, and these results are for it with its symmetry kept.", "The remaining notes are on the crystal's structure and ground state.", "The crystal lies 17 meV per atom above another structure of this formula, one built by analogy in space group P4_2/n."]}, "run_times": {"this_property": ["r²SCAN relaxation in a fixed cell, 7 runs (36 atoms, 90 k-points): from 42 s (1 step) to 4.3 min (7 steps) on 16 vCPUs, summing to 16 min."]}}